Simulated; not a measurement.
{"title": "On GaF₃(01-12) at its sixfold site, one Ga atom takes 3 acac in exchange for the surface's halide", "sort": "ligand exchange", "process": "A model of a step in thermal atomic layer etching. Materials and reagents are varied systematically, so this pair needn't be a known or workable etch.", "surface": "GaF₃(01-12) at its sixfold site. The reacting atom is one of the top Ga atoms, chosen for its bonds to F. It starts with 6 F as neighbours, of which 1 F is terminal.", "notation": "Each energy is that of its equation's right side less the left, so it's negative where energy is released. What isn't in square brackets is a gas. acac is acetylacetonate.", "series": [{"series": "On fluorides and fluorinated surfaces, a metal atom takes 3 acac in exchange for the surface's halide", "what_changes": "the surface", "here": "GaF₃(01-12) at its sixfold site"}, {"series": "On surfaces of GaF₃, a metal atom takes 3 acac in exchange for the surface's halide", "what_changes": "the face or the site", "here": "GaF₃(01-12) at its sixfold site"}, {"series": "On GaF₃(01-12) at its sixfold site, one Ga atom takes 3 of an anionic ligand in exchange for the surface's halide", "what_changes": "the ligand", "here": "acac"}, {"series": "On GaF₃(01-12) at its sixfold site, one Ga atom takes one acac after another", "what_changes": "their number", "here": 3}, {"series": "On fluorides and fluorinated surfaces, a metal atom takes as many acac as its valence", "what_changes": "the surface", "here": "GaF₃(01-12) at its sixfold site"}], "method": {"slab": "The slab was cut from the crystal, at r²SCAN+rVV10's lattice, as a stoichiometric and nonpolar one whose ending the learned potential PET-MAD chose. Both its sides were relaxed in r²SCAN+rVV10 before its lowest atoms were held. For this record DFT relaxed all but the 56 held atoms of the slab's 192 (Ga₄₈F₁₄₄), in a periodic cell of 14.21 by 14.21 Å at 86° (2.01 nm²) that is 30 Å high.", "dft": "Plane-wave PAW DFT in our DFT code, with a cutoff of 570 eV (around which the plane waves fade out), the Γ point alone, Gaussian smearing of 0.02 eV and a dipole correction. Each gas is one molecule in a box, at the same cutoff. Structures were converged on r²SCAN+rVV10's own forces, to 0.03 eV/Å unless a doubt says otherwise, by our optimiser, in which a learned potential only chooses the next point. Each energy is then a single point with a search for lower electronic states, magnetic ones included. The values in HSE06-D3(BJ), rev-vdW-DF2, RPBE and ωB97M-V are such single points on r²SCAN+rVV10's structures, and not those methods' own minima or saddles. RPBE has no dispersion term, so can put a state that dispersion binds, as it does a large adsorbed molecule, far too high.", "search": "Each changed surface was searched with the potential PET-MAD-S 1.6, learned from r²SCAN without spin, with D3(BJ) added, in 432 to 816 relaxations from random starts, short hot dynamics, ligands placed anew and hops of anions. Only forms in which every ligand is whole and bonded to the reacting atom, and no other metal atom has moved by over 1.6 Å, were counted. Those counts include a deeper search, from new starts and with more moves of anions, for the surface with 2 acac on its Ga atom and 2 F fewer, the surface with 3 acac on its Ga atom and 3 F fewer and the surface without its Ga atom and 3 F. The vacancy was also searched without the limit on moves. More starts were then made from these states' forms and their relatives' (with other ligands, or more or fewer, on this slab or a like one), and most were first relaxed and ranked with a second learned potential. Such a start led DFT to the given form of [the surface with 3 acac on its Ga atom and 3 F fewer]. This record's counts and times leave out that ranking, and the starts that weren't kept. Molecules' shapes and spins were searched with the learned potential OrbMol-v2. DFT relaxed the lowest one or few of each, and its own lowest is given. A lower form may exist.", "crystal": "The bulk crystal is GaF₃ in the space group R-3c, relaxed in r²SCAN+rVV10, with a 5×5×5 mesh of k-points."}, "known_errors": ["This sort missed our check against the temperatures at which chlorosilanes and TiCl₄ begin to etch fluoride powders, which tests only an order. Over 17 cases, the energy of an atom's whole removal from one flat face in r²SCAN+rVV10 put 28 of 38 like pairs (74%) in the measured order, where the mark was 75% and chance gives 50%. Those cases rest on seven slabs, and no other ligand or sort of surface was tested.", "A search with twice the effort and another seed led DFT to a form of one of the changed surfaces over 0.1 eV lower in 11 of 46 repeated cases (by up to 1.33 eV). Those repeats were made without any deeper search. On halides, slabs with 1.5 to 2.1 times the atoms changed 12 cases' energies by 0.076 eV on average (2.1% of their mean size), and by at most 0.22. VASP, on the same structures and where it found the same total moments, changed 26 cases' energies by 0.035 eV on average (1.3% of their mean size), and by at most 0.18. A finer k-mesh changed 24 cases' energies by 0.007 eV on average (0.2% of their mean size), and by at most 0.08.", "With two or more ligands on the atom, one search alone can miss a far lower form. ", "Molecules and crystals passed our check of the changes between like cases, against measured or tabulated enthalpies, which include the vibrations that these energies lack. r²SCAN+rVV10's mean errors, with their shares of the enthalpies' mean size, were 0.17 eV (5%) for 19 sublimations of halides, 0.10 eV (9%) for 13 gaseous dimers and adducts, 0.31 eV (33%) for 9 gas reactions that each exchange two to four F for Cl (half of it from InF₃ alone) and 0.33 eV (35%) for 4 reactions that form gaseous acetylacetonates. In the first two groups its values mostly lie above the enthalpies. On r²SCAN+rVV10's structures the four shares were 4, 8, 50 and 52% in HSE06-D3(BJ); 11, 10, 39 and 46% in rev-vdW-DF2; 43, 42, 41 and 53% in RPBE; 4, 5, 35 and 24% in ωB97M-V.", "Energies are electronic ones, extrapolated to no smearing, with no zero-point, thermal or entropy terms and no spin–orbit coupling. They hold for this slab and coverage, and the slab's size wasn't varied for this case.", "These are differences between minima. No barrier was calculated, nor any decomposition of the ligands, and each gas is the one written molecule, though some would condense or form larger ones."], "doubts": ["Some of these results are doubtful; see the notes after them."], "values": [{"quantity": "energy to take up the last ligand from its acid", "definition": "[the surface with 2 acac on its Ga atom and 2 F fewer] + Hacac → [the surface with 3 acac on its Ga atom and 3 F fewer] + HF", "eV": {"r²SCAN+rVV10": 1.12, "HSE06-D3(BJ)": 0.9, "rev-vdW-DF2": 1.06, "RPBE": 1.37, "ωB97M-V": 0.99}, "agreement": "The 4 methods with dispersion agree on the sign, and span 0.22 eV, or 20% of r²SCAN+rVV10's value. RPBE, without dispersion, has the same sign as r²SCAN+rVV10."}, {"quantity": "energy for the atom to leave with its ligands", "definition": "[the surface with 3 acac on its Ga atom and 3 F fewer] → [the surface without its Ga atom and 3 F] + Ga(acac)₃", "eV": {"r²SCAN+rVV10": 3.97, "HSE06-D3(BJ)": 3.46, "rev-vdW-DF2": 2.86, "RPBE": -0.65, "ωB97M-V": 3.92}, "agreement": "The 4 methods with dispersion agree on the sign, and span 1.11 eV, or 28% of r²SCAN+rVV10's value. RPBE, without dispersion, has the opposite sign to r²SCAN+rVV10."}, {"quantity": "energy for the atom to leave as its plain halide", "definition": "[the starting surface] → [the surface without its Ga atom and 3 F] + GaF₃", "eV": {"r²SCAN+rVV10": 4.67, "HSE06-D3(BJ)": 4.11, "rev-vdW-DF2": 3.62, "RPBE": 2.06, "ωB97M-V": 4.39}, "agreement": "The 4 methods with dispersion agree on the sign, and span 1.05 eV, or 22% of r²SCAN+rVV10's value. RPBE, without dispersion, has the same sign as r²SCAN+rVV10."}, {"quantity": "energy of the whole removal from this site", "definition": "[the starting surface] + 3 Hacac → [the surface without its Ga atom and 3 F] + Ga(acac)₃ + 3 HF", "eV": {"r²SCAN+rVV10": 3.39, "HSE06-D3(BJ)": 2.95, "rev-vdW-DF2": 2.72, "RPBE": 1.9, "ωB97M-V": 3.01}, "agreement": "The 4 methods with dispersion agree on the sign, and span 0.67 eV, or 20% of r²SCAN+rVV10's value. RPBE, without dispersion, has the same sign as r²SCAN+rVV10."}, {"quantity": "energy of the vacancy's healing", "definition": "[the surface without its Ga atom and 3 F] → [the surface without its Ga atom and 3 F, with its other metal atoms free to change sites]", "eV": {"r²SCAN+rVV10": -0.97, "HSE06-D3(BJ)": -0.92, "rev-vdW-DF2": -0.96, "RPBE": -1.15, "ωB97M-V": -0.94}, "agreement": "The 4 methods with dispersion agree on the sign, and span 0.05 eV, or 5% of r²SCAN+rVV10's value. RPBE, without dispersion, has the same sign as r²SCAN+rVV10."}, {"quantity": "energy of the whole removal from the bulk crystal", "definition": "[one Ga atom's share of the bulk crystal] + 3 Hacac → Ga(acac)₃ + 3 HF", "eV": {"r²SCAN+rVV10": 1.65, "HSE06-D3(BJ)": 1.37, "rev-vdW-DF2": 1.32, "RPBE": 0.98, "ωB97M-V": 1.38}, "agreement": "The 4 methods with dispersion agree on the sign, and span 0.33 eV, or 20% of r²SCAN+rVV10's value. RPBE, without dispersion, has the same sign as r²SCAN+rVV10."}, {"quantity": "energy to take up the last ligand from another reagent", "definition": "[the surface with 2 acac on its Ga atom and 2 F fewer] + Sn(acac)₂ → [the surface with 3 acac on its Ga atom and 3 F fewer] + SnF(acac)", "eV": {"r²SCAN+rVV10": 0.89, "HSE06-D3(BJ)": 0.67, "rev-vdW-DF2": 0.8, "RPBE": 0.81, "ωB97M-V": 0.85}, "agreement": "The 4 methods with dispersion agree on the sign, and span 0.22 eV, or 25% of r²SCAN+rVV10's value. RPBE, without dispersion, has the same sign as r²SCAN+rVV10."}, {"quantity": "energy of the whole removal from this site by that reagent", "definition": "[the starting surface] + 3 Sn(acac)₂ → [the surface without its Ga atom and 3 F] + Ga(acac)₃ + 3 SnF(acac)", "eV": {"r²SCAN+rVV10": 2.7, "HSE06-D3(BJ)": 2.26, "rev-vdW-DF2": 1.94, "RPBE": 0.2, "ωB97M-V": 2.57}, "agreement": "The 4 methods with dispersion agree on the sign, and span 0.76 eV, or 28% of r²SCAN+rVV10's value. RPBE, without dispersion, has the same sign as r²SCAN+rVV10."}], "notes": ["In the search for the surface with 2 acac on its Ga atom and 2 F fewer, the learned potential met a form 0.60 eV below its own lowest, in which a ligand was no longer bonded to the reacting atom, and which DFT didn't calculate. That form was passed over, so the state may be metastable.", "In the search for the surface with 3 acac on its Ga atom and 3 F fewer, the learned potential met a form 2.11 eV below the given one, in which a ligand was no longer bonded to the reacting atom, and which DFT didn't calculate. That form was passed over, so the state may be metastable.", "With 3 acac, the Ga atom has moved 2.1 Å from its site, and is already partly removed.", "The energies of leaving and removal are to the vacancy at the atom's own site. Adding the energy of healing gives them once its neighbours have moved."], "states": {"about": "All of these are r²SCAN+rVV10's, unless a key names another method. An atom's number is its place in the cell, and a bonded neighbour is any atom within about 1.3 times the sum of the covalent radii. A slab's gap and edges are those of the whole thin slab at its k-points, surface states and underside included, so they aren't the material's own. Where a molecule has no bound empty level, its LUMO is a state of its box. The dipole is the whole cell's, and is positive where its positive end is on top. Numbers differ from state to state. Positions are those of the reacting atom, its ligands and their bonded neighbours, or of the atoms around a vacancy, with the vacuum along +z.", "each": [{"state": "the starting surface", "formula": "Ga₄₈F₁₄₄", "bonded_neighbours_Å": {"Ga46": "F182 1.74, F141 1.92, F149 1.94, F171 1.94, F168 1.96, F128 1.96"}, "bonds_that_tie_it_to_the_surface_Å": {"Ga46": [1.92, 1.94, 1.94, 1.96, 1.96]}, "bader_charges_e": {"Ga46": 2.22}, "gap_eV": {"r²SCAN+rVV10": 4.49, "HSE06-D3(BJ)": 6.03}, "band_edges_from_the_vacuum_eV": {"r²SCAN+rVV10": {"highest_filled": -10.25, "lowest_empty": -5.76}, "HSE06-D3(BJ)": {"highest_filled": -11.43, "lowest_empty": -5.4}}, "dipole_e_Å": 0.0, "positions_Å": "Ga46 4.77 7.76 15.10; F128 5.06 7.21 13.24; F141 6.63 7.32 15.37; F149 4.32 5.91 15.44; F168 5.35 9.52 14.47; F171 2.97 8.10 14.45; F182 4.41 8.32 16.70"}, {"state": "the surface with 2 acac on its Ga atom and 2 F fewer", "formula": "Ga₄₈C₁₀H₁₄O₄F₁₄₂", "other_starts_relaxed_by_dft_lie_higher_by_eV": [0.18, 0.38], "bonded_neighbours_Å": {"Ga46": "O211 1.86, O197 2.01, F167 1.89, F141 1.94, F128 1.94, F180 1.94"}, "bonds_that_tie_it_to_the_surface_Å": {"Ga46": [1.89, 1.94, 1.94, 1.94]}, "ligands'_bonds_to_metal_atoms_Å": ["acac: O191–Ga34 1.89, O197–Ga34 2.05, O197–Ga46 2.01", "acac: O205–Ga42 1.86, O211–Ga46 1.86"], "rise_from_its_starting_place_Å": 0.01, "bader_charges_e": {"Ga46": 2.19, "O191": -1.21, "O197": -1.24, "O205": -1.28, "O211": -1.26, "sum over the ligands": -1.15}, "gap_eV": {"r²SCAN+rVV10": 2.56, "HSE06-D3(BJ)": 3.46}, "dipole_e_Å": 2.02}, {"state": "the surface with 3 acac on its Ga atom and 3 F fewer", "formula": "Ga₄₈C₁₅H₂₁O₆F₁₄₁", "other_starts_relaxed_by_dft_lie_higher_by_eV": [0.11, 0.13, 0.23, 0.27], "bonded_neighbours_Å": {"Ga46": "O224 1.81, O210 1.86, O190 1.93, F149 1.82, F170 1.98"}, "bonds_that_tie_it_to_the_surface_Å": {"Ga46": [1.82, 1.98]}, "ligands'_bonds_to_metal_atoms_Å": ["acac: O190–Ga44 2.03, O190–Ga46 1.93, O196–Ga45 1.88", "acac: O204–Ga34 1.89, O210–Ga46 1.86", "acac: O218–Ga42 1.83, O224–Ga46 1.81"], "rise_from_its_starting_place_Å": 1.51, "bader_charges_e": {"Ga46": 2.15, "O190": -1.28, "O196": -1.24, "O204": -1.28, "O210": -1.3, "O218": -1.23, "O224": -1.25, "sum over the ligands": -1.78}, "gap_eV": {"r²SCAN+rVV10": 2.67, "HSE06-D3(BJ)": 3.51}, "band_edges_from_the_vacuum_eV": {"r²SCAN+rVV10": {"highest_filled": -5.94, "lowest_empty": -3.27}, "HSE06-D3(BJ)": {"highest_filled": -6.41, "lowest_empty": -2.91}}, "dipole_e_Å": 3.07, "positions_Å": "Ga34 4.61 4.19 14.91; Ga42 4.94 11.50 14.91; Ga44 1.17 7.77 14.87; Ga45 1.02 4.18 14.98; Ga46 3.51 7.01 16.61; F149 4.32 5.98 15.34; F170 3.01 8.01 14.98; O190 1.62 7.39 16.81; C191 0.82 7.45 17.87; C192 0.90 8.73 18.62; C193 -0.06 6.45 18.19; C194 -0.16 5.21 17.50; C195 -1.33 4.32 17.77; O196 0.76 4.85 16.72; H197 0.24 8.74 19.48; H198 1.93 8.89 18.93; H199 0.66 9.56 17.95; H200 -0.78 6.65 18.97; H201 -2.26 4.88 17.65; H202 -1.31 3.43 17.14; H203 -1.30 4.00 18.81; O204 5.22 3.85 16.66; C205 5.27 3.40 17.84; C206 6.31 2.37 18.15; C207 4.46 3.86 18.90; C208 3.58 4.92 18.89; C209 2.83 5.26 20.15; O210 3.33 5.67 17.89; H211 7.29 2.83 17.95; H212 6.20 1.53 17.47; H213 6.26 2.03 19.18; H214 4.58 3.34 19.84; H215 1.76 5.17 19.96; H216 3.01 6.31 20.41; H217 3.11 4.63 20.99; O218 5.47 10.54 16.38; C219 5.82 10.76 17.58; C220 5.89 12.14 18.13; C221 6.10 9.64 18.39; C222 5.56 8.38 18.12; C223 6.06 7.16 18.81; O224 4.55 8.30 17.32; H225 4.86 12.44 18.36; H226 6.47 12.17 19.05; H227 6.30 12.84 17.41; H228 6.74 9.76 19.24; H229 6.31 6.41 18.05; H230 6.96 7.38 19.39; H231 5.30 6.74 19.47"}, {"state": "Hacac", "formula": "C₅H₈O₂", "bonded_neighbours_Å": {"H1": "O8 1.03"}, "bader_charges_e": {"H1": 0.65, "O8": -1.2}}, {"state": "HF", "formula": "HF", "bonded_neighbours_Å": {"H1": "F2 0.92"}, "bader_charges_e": {"H1": 0.72, "F2": -0.72}}, {"state": "the surface without its Ga atom and 3 F", "formula": "Ga₄₇F₁₄₁", "other_starts_relaxed_by_dft_lie_higher_by_eV": [0.04, 0.28, 0.29, 0.38], "bonded_neighbours_Å": {"F178": "Ga34 1.86, Ga44 2.02", "F165": "Ga42 1.74", "F140": "Ga31 1.74", "F127": "Ga25 1.88, Ga34 1.93", "Ga34": "F147 1.80, F148 1.85, F178 1.86, F127 1.93, F170 1.94", "Ga44": "F168 1.84, F95 1.85, F171 1.87, F169 1.95, F178 2.02, F179 2.05", "Ga35": "F177 1.73, F162 1.84, F142 1.87, F149 1.89, F143 1.94"}, "gap_eV": {"r²SCAN+rVV10": 4.25, "HSE06-D3(BJ)": 5.78}, "dipole_e_Å": 0.52, "positions_Å": "Ga34 4.30 5.63 14.39; Ga35 4.36 0.48 15.04; Ga44 1.24 7.34 14.86; F127 5.02 6.93 13.16; F140 6.70 7.30 15.70; F165 5.46 9.54 14.65; F178 3.23 7.01 15.01"}, {"state": "Ga(acac)₃", "formula": "GaC₁₅H₂₁O₆", "bonded_neighbours_Å": {"Ga1": "O16 1.95, O22 1.95, O2 1.96, O30 1.96, O36 1.96, O8 1.96"}, "bader_charges_e": {"Ga1": 2.09, "O2": -1.23, "O8": -1.24, "O16": -1.23, "O22": -1.23, "O30": -1.24, "O36": -1.23}, "homo_lumo_gap_eV": {"r²SCAN+rVV10": 3.7, "HSE06-D3(BJ)": 4.53}, "positions_Å": "Ga1 10.62 9.77 10.06; O2 10.84 8.56 8.54; C3 10.01 7.67 8.16; C4 10.48 6.82 7.02; C5 8.75 7.45 8.71; C6 8.19 8.21 9.75; C7 6.81 7.90 10.24; O8 8.77 9.18 10.34; H9 11.41 6.33 7.30; H10 9.75 6.07 6.73; H11 10.70 7.46 6.16; H12 8.15 6.66 8.30; H13 6.84 7.70 11.31; H14 6.18 8.79 10.10; H15 6.36 7.06 9.72; O16 12.47 10.35 9.83; C17 12.85 11.38 9.20; C18 14.33 11.63 9.24; C19 12.02 12.26 8.49; C20 10.64 12.11 8.36; C21 9.86 13.10 7.55; O22 9.95 11.18 8.89; H23 14.62 12.53 8.71; H24 14.85 10.77 8.81; H25 14.65 11.71 10.28; H26 12.49 13.10 8.00; H27 9.10 13.56 8.19; H28 9.33 12.57 6.76; H29 10.49 13.87 7.11; O30 10.40 10.99 11.57; C31 10.49 10.68 12.80; C32 10.17 11.79 13.76; C33 10.87 9.43 13.30; C34 11.24 8.34 12.50; C35 11.66 7.05 13.15; O36 11.25 8.33 11.23; H37 10.29 11.49 14.80; H38 9.14 12.11 13.59; H39 10.81 12.64 13.55; H40 10.91 9.30 14.37; H41 11.65 7.11 14.24; H42 12.67 6.80 12.81; H43 11.00 6.25 12.81"}, {"state": "GaF₃", "formula": "GaF₃", "bonded_neighbours_Å": {"Ga1": "F4 1.72, F2 1.72, F3 1.72"}, "bader_charges_e": {"Ga1": 2.07, "F4": -0.69}}, {"state": "the surface without its Ga atom and 3 F, with its other metal atoms free to change sites", "formula": "Ga₄₇F₁₄₁", "other_starts_relaxed_by_dft_lie_higher_by_eV": [0.09, 0.1, 0.11, 0.23], "bonded_neighbours_Å": {"F168": "Ga31 1.72", "Ga31": "F168 1.72, F139 1.84, F138 1.90, F165 1.91, F127 2.01", "F165": "Ga42 1.85, Ga31 1.91", "F127": "Ga25 1.86, Ga31 2.01", "Ga34": "F140 1.72, F149 1.84, F147 1.87, F146 1.92, F171 1.93", "Ga36": "F177 1.76, F146 1.85, F89 1.87, F101 1.88, F104 1.91", "Ga44": "F95 1.85, F170 1.86, F169 1.89, F172 1.95, F97 1.98, F96 1.99", "Ga15": "F174 1.71, F179 1.89, F137 1.90, F99 1.91, F95 1.92"}, "gap_eV": {"r²SCAN+rVV10": 4.44, "HSE06-D3(BJ)": 5.98}, "dipole_e_Å": 0.3}, {"state": "Sn(acac)₂", "formula": "SnC₁₀H₁₄O₄", "bonded_neighbours_Å": {"Sn1": "O8 2.15, O22 2.15, O2 2.26, O16 2.26"}, "bader_charges_e": {"Sn1": 1.45, "O22": -1.25}}, {"state": "SnF(acac)", "formula": "SnC₅H₇O₂F", "bonded_neighbours_Å": {"Sn1": "F2 1.96, O9 2.13, O3 2.13"}, "bader_charges_e": {"Sn1": 1.44, "F2": -0.76, "O9": -1.25}}]}, "notes_on_the_results": {"doubts": ["In the surface with 3 acac on its Ga atom and 3 F fewer the ligands come within 3.0 Å of their periodic images, so its energy is that of a crowded layer."]}, "run_times": ["r²SCAN+rVV10 relaxation in our DFT code, with the learned potential PET-MAD choosing the steps, 19 runs (188 to 231 atoms): 59 to 652 s each on 16 vCPUs (AMD EPYC, AMD EPYC 9755, Intel Xeon).", "r²SCAN+rVV10 single point in our DFT code, with a search for lower electronic states, 19 runs (188 to 231 atoms): 106 to 527 s each on 16 vCPUs (AMD EPYC, AMD EPYC 9755, Intel Xeon).", "search for low forms with the learned potential PET-MAD and D3(BJ), 10 runs (188 to 231 atoms): 4,072 to 9,464 s each on 16 vCPUs (AMD EPYC, Intel Xeon).", "rev-vdW-DF2 single point in our DFT code, with a search for lower electronic states, 5 runs (188 to 231 atoms): 71 to 294 s each on 16 vCPUs (AMD EPYC, AMD EPYC 9755, Intel Xeon).", "RPBE single point in our DFT code, with a search for lower electronic states, 5 runs (188 to 231 atoms): 50 to 232 s each on 16 vCPUs (AMD EPYC, AMD EPYC 9755, Intel Xeon).", "HSE06-D3(BJ) single point in our DFT code, with a search for lower electronic states (192 atoms): 21 s on one H200.", "ωB97M-V single point in our DFT code, with a search for lower electronic states (192 atoms): 58 s on one H200.", "HSE06-D3(BJ) single point in our DFT code, with a search for lower electronic states, 2 runs (218 to 231 atoms): 27 s each on one H100.", "ωB97M-V single point in our DFT code, with a search for lower electronic states, 4 runs (188 to 231 atoms): 56 to 80 s each on one H100.", "search for a molecule's low forms with the learned potential OrbMol-v2, 6 runs (2 to 43 atoms): 16 to 932 s each on 8 vCPUs (AMD EPYC).", "r²SCAN+rVV10 relaxation of a molecule in our DFT code, with the learned potential OrbMol-v2 choosing the steps, 6 runs (2 to 43 atoms): 12 to 823 s each on 16 vCPUs (AMD EPYC).", "r²SCAN+rVV10 single point of a molecule in our DFT code, with a search for lower electronic states, 4 runs (2 to 16 atoms): 29 to 53 s each on 8 vCPUs (AMD EPYC).", "rev-vdW-DF2 single point of a molecule in our DFT code, with a search for lower electronic states, 4 runs (2 to 16 atoms): 18 to 34 s each on 8 vCPUs (AMD EPYC).", "RPBE single point of a molecule in our DFT code, with a search for lower electronic states, 4 runs (2 to 16 atoms): 9 to 20 s each on 8 vCPUs (AMD EPYC).", "HSE06-D3(BJ) single point of a molecule in our DFT code, with a search for lower electronic states, 4 runs (15 to 43 atoms): 13 to 19 s each on one H200.", "ωB97M-V single point of a molecule in our DFT code, with a search for lower electronic states, 4 runs (15 to 43 atoms): 21 to 34 s each on one H200.", "HSE06-D3(BJ) single point of a molecule in our DFT code, with a search for lower electronic states, 2 runs (2 to 4 atoms): 19 to 23 s each on 8 vCPUs (AMD EPYC).", "ωB97M-V single point of a molecule in our DFT code, with a search for lower electronic states, 2 runs (2 to 4 atoms): 61 to 66 s each on 8 vCPUs (AMD EPYC).", "HSE06-D3(BJ) single point in our DFT code, with a search for lower electronic states, 2 runs (188 atoms): 686 to 738 s each on 16 vCPUs (AMD EPYC, Intel Xeon).", "a run of our DFT code that needed more memory, 2 runs (188 atoms): 745 to 1,726 s each on 16 vCPUs (Intel Xeon).", "r²SCAN+rVV10 single point of a molecule in our DFT code, with a search for lower electronic states, 2 runs (29 to 43 atoms): 47 to 74 s each on 16 vCPUs (AMD EPYC).", "rev-vdW-DF2 single point of a molecule in our DFT code, with a search for lower electronic states, 2 runs (29 to 43 atoms): 32 to 44 s each on 16 vCPUs (AMD EPYC).", "RPBE single point of a molecule in our DFT code, with a search for lower electronic states, 2 runs (29 to 43 atoms): 17 to 26 s each on 16 vCPUs (AMD EPYC).", "r²SCAN+rVV10 single point of the bulk crystal in our DFT code, with a search for lower electronic states (8 atoms): 5 s on 16 vCPUs (AMD EPYC).", "rev-vdW-DF2 single point of the bulk crystal in our DFT code, with a search for lower electronic states (8 atoms): 5 s on 16 vCPUs (AMD EPYC).", "RPBE single point of the bulk crystal in our DFT code, with a search for lower electronic states (8 atoms): 4 s on 16 vCPUs (AMD EPYC).", "HSE06-D3(BJ) single point of the bulk crystal in our DFT code, with a search for lower electronic states (8 atoms): 56 s on 16 vCPUs (AMD EPYC).", "ωB97M-V single point of the bulk crystal in our DFT code, with a search for lower electronic states (8 atoms): 18 s on one H200."]}